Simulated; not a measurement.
{"formula": "ZrMoP", "space_group": "P-62m", "property": "electric field gradients and quadrupole couplings", "method": {"name": "r²SCAN", "program": "dft", "known_error": "In our tests on 74 crystals, 83 quadrupole couplings of various elements lay typically 10% from the measured ones, and within 25% four times in five, though small ones can be far off."}, "notes": ["The gradients are for atoms at rest. Vzz is the tensor's principal value of largest size. A coupling is the size of eQVzz/h, for the isotope's tabulated quadrupole moment Q (Stone, IAEA, INDC(NDS)-0833, 2021). A site's number counts its element's sites in the structure's order."], "caution": "Some of these results are doubtful; see the notes after them.", "values": {"sites": {"Zr": {"Vzz_1e21_V_per_m2": 4.8, "asymmetry": 0.79, "isotope": "91Zr", "quadrupole_coupling_size_MHz": 20.4, "highest_NQR_line_MHz": 5.59}, "Mo": {"Vzz_1e21_V_per_m2": 4.42, "asymmetry": 0.1, "Vzz_axis": "along c", "isotope": "95Mo", "quadrupole_coupling_size_MHz": 2.35, "highest_NQR_line_MHz": 0.704}, "P1": {"Vzz_1e21_V_per_m2": -0.61, "asymmetry": 0.0}, "P2": {"Vzz_1e21_V_per_m2": -1.81, "asymmetry": 0.0}}}, "structure": {"cell": {"a": 6.935, "c": 3.448}, "sites": [["Zr", "3f", 0.4035, 0, 0], ["Mo", "3g", 0.7485, 0, 0.5], ["P", "1a", 0, 0, 0], ["P", "2d", "1/3", "2/3", 0.5]], "relaxed_in": "r²SCAN", "starting_structure": "a calculated one from the Materials Project"}, "ground_state": {"method": "r²SCAN", "program": "dft", "energy_above_hull_meV_per_atom": 0, "magnetic_order": "none"}, "notes_on_the_results": {"notes": ["By Löwdin's projections, Mo's d orbitals hold 5.55 electrons, and dxy + dx²−y² − (dxz + dyz)/2 − dz² is +0.07, with z along the axis of Vzz. These counts move charge from anions to cations, so they compare only between sites with like neighbours, and to about 0.03 electron. A positive imbalance makes Vzz more positive, but uneven p orbitals, which aren't counted, often outweigh it.", "At Zr, P1 and P2, a coarser mesh of k-points may change the gradient by up to a quarter, or by 0.04 × 10²¹ V/m² where it is small."]}, "run_times": {"this_property": ["r²SCAN single point with electric field gradients (9 atoms, 3,456 k-points): 10 s on 16 vCPUs (AMD EPYC).", "r²SCAN single point with electric field gradients (9 atoms, 1,458 k-points): 13 s on 4 vCPUs (AMD EPYC).", "r²SCAN single point (9 atoms, 686 k-points): 12 s on 4 vCPUs (AMD EPYC).", "Together these used 4.3 vCPU-minutes."]}}